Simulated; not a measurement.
{"formula": "AgCrSe2", "space_group": "R3m", "property": "dielectric response", "method": {"name": "r²SCAN finite displacements for the vibrations and the Born charges, by forces and Berry phases, and PBEsol+U (U = 2.8 eV on Cr) perturbation theory for the electronic permittivity, at 0 K, in its magnetic order", "program": "dft", "known_error": "In our tests on magnetic insulators, nearly all with a U, PBEsol's electronic permittivity on its own structures was typically 17% above the measured one (17 crystals, whose mean errors ran from 5 to 40%), and in CrN, where it stood in as it does here, both permittivities were about 35% above those of one measured film."}, "notes": ["The indices and the reflectance, at normal incidence, hold well below the gap and above the vibrations, and the polarisability is by Clausius and Mossotti's relation. A single permittivity is a mean over directions, and the single index and the reflectance follow from the mean electronic permittivity. The principal indices are listed lowest first, and the birefringence is their spread.", "Tensors have x along a and y in the plane of a and b, and a Born tensor is that of the atom at its site's listed position, with a row for each direction of the field. An element's sites are numbered in the structure's order.", "The listed frequencies are harmonic, at Γ and transverse, with each degenerate set given once. Stability away from Γ wasn't calculated.", "The static permittivity is for a cell that keeps its shape, so it leaves out any part from a piezoelectric strain.", "The remaining notes are on the crystal's structure and ground state.", "r²SCAN can choose the wrong magnetic order, or give one to a crystal that really has none."], "caution": "Some of these results are doubtful; see the notes after them.", "values": {"static_permittivity": 19.0, "electronic_permittivity": 14.9, "ionic_permittivity": 4.05, "refractive_index": 3.86, "principal_refractive_indices": [3.746, 3.918, 3.918], "birefringence": 0.173, "reflectance_below_the_gap": 0.346, "electronic_polarisability_Å3_per_formula_unit": 16.6, "static_permittivity_tensor": [[20.8, 0, 0], [0, 20.8, 0], [0, 0, 15.2]], "electronic_permittivity_tensor": [[15.4, 0, 0], [0, 15.4, 0], [0, 0, 14.0]], "born_charges_e": [{"site": "Ag", "mean": 1.18, "tensor": [[1.02, 0, 0], [0, 1.02, 0], [0, 0, 1.5]]}, {"site": "Cr", "mean": 2.15, "tensor": [[2.78, 0, 0], [0, 2.78, 0], [0, 0, 0.88]]}, {"site": "Se1", "mean": -2.08, "tensor": [[-2.36, 0, 0], [0, -2.36, 0], [0, 0, -1.52]]}, {"site": "Se2", "mean": -1.25, "tensor": [[-1.44, 0, 0], [0, -1.44, 0], [0, 0, -0.86]]}], "infrared_active_frequencies_cm-1": [41, 148, 153, 204, 250, 285], "permittivity_that_each_adds": [1.91, 0.36, 0.29, 0.0, 1.4, 0.09], "other_optical_frequencies_cm-1": [], "highest_polar_longitudinal_frequency_cm-1": 288}, "measured": ["Measured: highest zone-centre phonon 263.7 cm⁻¹ (single crystal, in the basal plane, 14 K, infrared reflectivity)."], "structure": {"cell": {"a": 3.73, "c": 21.102}, "sites": [["Ag", "3a", 0, 0, 0], ["Cr", "3a", 0, 0, 0.151], ["Se", "3a", 0, 0, 0.4169], ["Se", "3a", 0, 0, 0.8801]], "relaxed_in": "r²SCAN", "starting_structure": "a measured one from the Crystallography Open Database"}, "ground_state": {"method": "r²SCAN", "program": "dft", "energy_above_hull_meV_per_atom": 0, "magnetic_order": "antiferromagnetic"}, "notes_on_the_results": {"notes": ["Perturbation theory here doesn't take r²SCAN with spin, so the electronic permittivity is PBEsol+U's, on the same structure. HSE06 gave no electronic permittivity. The response to a field didn't converge with the k-points of our usual mesh, and no finer one was run. So PBEsol stood in for HSE06, with a U of 2.8 eV on Cr. In our tests PBEsol+U's value was 8 to 34% above HSE06's in seven magnets, and 81% in one with a narrow gap, so it doesn't compare well with another crystal's in HSE06.", "Of the 4.05 that the ions add to the mean permittivity, 1.91 comes from the vibration at 41 cm⁻¹ (kinetic energy 65% Ag, 24% Se and 11% Cr), 1.40 from that at 250 cm⁻¹ (73% Cr and 27% Se) and 0.36 from that at 148 cm⁻¹ (99% Se). The polar vibrations' mean frequency, weighted by what each adds and taken over inverse squares, is 58 cm⁻¹.", "The lowest optical vibration's kinetic energy is 65% Ag, 24% Se and 11% Cr, and the highest one's 67% Cr and 33% Se.", "With so narrow a gap the electronic permittivity can be far off.", "For comparison, the crystal was relaxed again and calculated wholly in PBEsol, with a U of 2.8 eV on Cr. Its volume there is 1.7% smaller. That gives a mean electronic permittivity of 15.26 and a static one of 18.0, with the lowest vibration at 50 cm⁻¹. That relaxation, and any run in PBEsol with phonons or Berry phases, count in this record's times, but not in its values.", "A separate calculation in HSE06, on the structure that is given, and free to go on to a finer k-mesh, gave a mean electronic permittivity of 9.62. HSE06 was usually the nearer to measurement in our tests on magnets, so this record's electronic permittivity and indices may be too high by more than its known error says. But with so narrow a gap HSE06's can be far off too.", "The remaining notes are on the crystal's structure and ground state.", "Learned potentials relaxed some other structures of this formula and put them higher, and DFT didn't calculate them, so one may still be lower.", "Without a U, the gap in r²SCAN of a compound with moments on an open d shell can be several times too narrow."]}, "run_times": {"this_property": ["r²SCAN finite-difference Γ-point phonons with their ground state (8 atoms, 169 k-points, spin-polarised): 4.9 min on 16 vCPUs (AMD EPYC).", "r²SCAN single point with Berry-phase polarisation, 9 runs (8 atoms, 10×10×10 k-mesh, spin-polarised): 71 s to 3.2 min each on 16 vCPUs (AMD EPYC), summing to 24 min.", "HSE06 single point (8 atoms, 64 k-points, spin-polarised): 1.8 min on 16 vCPUs (AMD EPYC).", "HSE06 DFPT permittivity and Born charges with their ground state (8 atoms, 64 k-points, spin-polarised): 17 min on 32 vCPUs (AMD EPYC).", "PBEsol+U single point, 21 runs (8 atoms, spin-polarised): from 8 s (49 k-points, light settings) to 23 s (256 k-points) on 4 vCPUs, summing to 4.8 min.", "PBEsol+U search for the lowest filling of the orbitals, 3 runs (8 atoms, 16 k-points, spin-polarised, light settings): 4 to 5 s each on 4 vCPUs, summing to 14 s.", "PBEsol+U single point with band energies, 7 runs (8 atoms, 256 k-points, spin-polarised): from 23 s (bands at 15 k-points) to 72 s (bands at 89 k-points) on 4 vCPUs, summing to 4.6 min.", "PBEsol+U DFPT permittivity and Born charges with their ground state (8 atoms, 169 k-points, 1,176-point k-mesh for the field's response in a reduced basis, spin-polarised): 6.0 min on 32 vCPUs (AMD EPYC).", "PBEsol+U relaxation (8 atoms, 128 k-points, spin-polarised, 5 steps): 39 s on 4 vCPUs (AMD EPYC).", "PBEsol+U DFPT Γ-point phonons, permittivity and Born charges with their ground state (8 atoms, 256 k-points, 1,536-point k-mesh for the field's response in a reduced basis, spin-polarised): 12 min on 32 vCPUs (Intel Xeon).", "Together these used 28 vCPU-hours."]}}